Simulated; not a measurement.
{"formula": "CdBeTe2", "space_group": "P-4m2", "property": "band gap", "method": {"name": "HSE06, without phonons or spin–orbit coupling, but for the values that name the coupling", "program": "dft", "known_error": "In our tests on 150 semiconductors to which it gave 1 to 4 eV, HSE06 missed the measured gap by 0.3 eV on average, and was up to about 1 eV too narrow in ionic ones."}, "notes": ["The change that spin–orbit coupling makes to the gap is from HSE06 made self-consistent with it.", "In our tests on 16 gaps under 4 eV, HSE06 with the coupling was 0.2 eV narrower than measured on average, and it can be 1 eV narrower in an ionic crystal."], "values": {"band_gap_eV": 2.35, "gap_type": "indirect", "valence_top_at": "Γ", "conduction_bottom_at": "M", "least_direct_gap_eV": 2.5, "least_direct_gap_at": "Γ", "band_gap_with_spin_orbit_eV": 2.05, "least_direct_gap_with_spin_orbit_eV": 2.2}, "structure": {"cell": {"a": 4.233, "c": 6.265}, "sites": [["Cd", "1a", 0, 0, 0], ["Be", "1c", 0.5, 0.5, 0.5], ["Te", "2g", 0, 0.5, 0.2901]], "relaxed_in": "r²SCAN+rVV10", "starting_structure": "a calculated one from the Open Quantum Materials Database"}, "ground_state": {"method": "r²SCAN+rVV10", "program": "dft", "energy_above_hull_meV_per_atom": 57, "band_gap_eV": 1.91, "band_gap_with_spin_orbit_eV": 1.64, "magnetic_order": "none"}, "notes_on_the_results": {"notes": ["The remaining notes are on the crystal's structure and ground state.", "Another structure of this formula, one built by analogy in space group I-42d, lies 39 meV per atom below the crystal."]}, "run_times": {"this_property": ["HSE06 single point with band energies (4 atoms, 108 k-points, bands at 3 k-points): 12 s on 16 vCPUs (AMD EPYC).", "HSE06 single point (4 atoms, 32 k-points): 7 s on 16 vCPUs (AMD EPYC).", "HSE06+SOC single point (4 atoms, 32 k-points): 17 s on 16 vCPUs (AMD EPYC).", "Together these used 9.6 vCPU-minutes."]}}